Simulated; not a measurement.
{"step": "Ta(CH3)(NH)Cl* → Ta(CH3)(NH)* + Cl*", "face": "ε-TaN(10-11)", "about": "Part of a network of reactions for the thermal atomic layer deposition of TaN on itself. The slab was cut from the crystal at rev-vdW-DF2's lattice (a = 5.210, c = 2.913 Å), and is 9.2 Å thick, with its lowest 58% of atoms held and N outermost. In rev-vdW-DF2 it had the lowest surface energy of 12 endings with the film's own formula, of 4 low-index faces that aren't polar, each in its smallest cell. In rev-vdW-DF2's tests of this slab with Cl, CO and an adatom, a finer k-mesh than the energies' moved an energy of adsorption by up to 0.02 eV (0.7%), a wider cell (where the site was the same) by 0.006 eV (0.3%), and more held layers by 0.03 eV (1.1%), where the percentages are of those energies' mean size. Vibrations are taken on a rigid slab, so by the reduced mass the stretch of a bond to one of its N, other than H's, can be a quarter or more too low. The film is taken to be this form of the crystal, though it may grow in another, or be amorphous.", "method": "Plane-wave PAW DFT in our DFT code. rev-vdW-DF2 made the structures and vibrations, from starts that learned potentials proposed, and r²SCAN+rVV10, optB88-vdW and RPBE are single points on those structures. optB88-vdW is close kin to rev-vdW-DF2, so their agreement shows little, and RPBE has no dispersion, so it binds large fragments too weakly. A star marks what is adsorbed. Each fragment is alone in its cell on a clean face, where a film that grows is crowded and rough. Energies are electronic, with no zero-point energy unless they say so. The slab is Ta48N48, with its lowest 56 atoms held, in a cell of 1.12 nm² by 25 Å, with a dipole correction. Its k-mesh is 2×2 shifted for structures and 3×3 shifted for energies, which are extrapolated from a Gaussian smearing of 0.2 eV. Each energy had a search for lower electronic states. rev-vdW-DF2's also tested for a magnet, and the other methods have spin only where it found one. Wavenumbers are with the slab held still, so by the reduced mass the stretch of a bond to one of its atoms is too low, by up to about half where that atom is much the lighter. Reactants and products are each at their lowest found, and apart, from runs that aren't among those timed here. Atoms count as bonded within 1.22 times the sum of their covalent radii plus 0.1 Å, and hollows of different stacking aren't told apart.", "search": "The learned potential PET-MAD began 18 scans and 40 guesses with the bonds half made, and refined the lowest, which it also tried at 24 other places. Another learned potential climbed from 32 copies of the lowest tops. DFT tried 3 of the lowest paths, and a lower one may exist. Moves between sites and conformers are taken to be faster than the step. One calculator jumped between all these structures, which is the likely cause of any warning on its trajectory's energy.", "known_errors": ["Against 15 barriers of small molecules on Ru, Rh, Ir and NiAl, derived from measurements (three are those of functionals that match molecular beams, one of them RPBE), the mean absolute error was 0.41 eV (46% of the mean size) in rev-vdW-DF2, 0.50 (55%) in r²SCAN+rVV10, 0.35 (39%) in optB88-vdW and 0.16 (18%) in RPBE. On average rev-vdW-DF2 put the 7 from the gas 0.56 eV (77%) too low, the 5 splittings on the surface 0.29 eV (31%) too low and the 3 recombinations 0.28 eV (22%) too high. In rev-vdW-DF2, 29 differences between them of over 0.2 eV (0.87 on average) were 58% off, and 86% had the right sign. So rev-vdW-DF2 missed our pass mark (0.2 eV and 25%, with differences under 50% off and 85% right in sign). RPBE met it. Trends between faces are barely tested. No measured case had a halogen, a precursor or a large ligand, or was on Mo or a silicide.", "In all 26 whole reactions that were checked against tabulated enthalpies (of metal halides, carbonyls and RuO₄), all four methods put the way from the gaseous precursor to the film too far uphill, by a mean 1.6 to 1.9 eV a molecule (47% to 57% of the mean size). Their spread doesn't show this error, and how it's shared among the steps is unknown.", "A random 162 steps were searched again on PET-MAD alone, about three times as hard and from another seed. In rev-vdW-DF2 its top was over 0.1 eV lower (about 14% of a typical barrier) in 24, and that much higher in 11. Only 10 of the lower ones were converged saddles that lead to the products, and those were at most 0.5 eV lower.", "As a test of the program alone, VASP made r²SCAN+rVV10 single points on the same structures for 1099 steps of smaller fragments without spin. Its barriers differed from our DFT code's by a mean 0.004 eV (0.6% of their mean size), and by at most 0.03."], "outcome": "The top is a saddle that was converged on DFT's forces, with a negative curvature along its mode. DFT relaxations from its two sides gave the structures before and after it. Those could stop at 0.05 eV/Å, so either may be a shelf and no true minimum.", "top_above_the_reactants_eV": {"rev-vdW-DF2": 0.87, "r²SCAN+rVV10": 1.0, "optB88-vdW": 0.89, "RPBE": 1.0, "range": "0.13 eV, 14% of their mean size (0.13 eV without RPBE)"}, "reaction_energy_eV": {"rev-vdW-DF2": 0.28, "r²SCAN+rVV10": 0.28, "optB88-vdW": 0.24, "RPBE": 0.17, "range": "0.11 eV, 45% of their mean size (0.04 eV without RPBE)", "signs": "agree"}, "rates": {"about": "By transition-state theory, at kT/h over the highest in free energy of the top and the two sides, with no tunnelling, diffusion or count of equivalent paths. Where two fragments meet, a constant is per site, and is to be multiplied by both coverages. The adsorbate's atoms vibrate harmonically on a rigid slab, with imaginary modes and those under 50 cm⁻¹ raised to that, which understates the entropy of what is loosely bound.", "°C": [200, 300, 400], "forward": {"rev-vdW-DF2_zero_point_change_to_the_top_eV": -0.02, "rev-vdW-DF2_prefactor_over_the_top_at_300_°C_per_s": "1.3e+13", "log10_rate_constant_per_s": {"rev-vdW-DF2": [4.0, 5.7, 6.8], "r²SCAN+rVV10": [2.6, 4.5, 5.8], "optB88-vdW": [3.8, 5.4, 6.6], "RPBE": [2.6, 4.5, 5.8], "range": [1.4, 1.2, 1.0], "range_without_RPBE": [1.4, 1.2, 1.0]}}, "backward": {"rev-vdW-DF2_zero_point_change_to_the_top_eV": 0.0, "rev-vdW-DF2_prefactor_over_the_top_at_300_°C_per_s": "2.1e+12", "log10_rate_constant_per_s": {"rev-vdW-DF2": [6.1, 7.2, 8.0], "r²SCAN+rVV10": [4.6, 6.0, 6.9], "optB88-vdW": [5.4, 6.6, 7.5], "RPBE": [3.4, 5.0, 6.1], "range": [2.7, 2.2, 1.9], "range_without_RPBE": [1.5, 1.2, 1.1]}}}, "in_rev-vdW-DF2": {"apart": {"Ta(CH3)(NH)Cl*": "Ta to 1 N and 4 Ta; C to 1 Ta; H to 1 Ta; N to 2 Ta", "Ta(CH3)(NH)*": "Ta to 1 N and 4 Ta; N to 2 Ta", "Cl*": "Cl to 2 Ta"}, "along_the_path": {"before": {"eV_against_the_top_on_the_structures_mesh": -0.01, "parting_Ta1–Cl6_Å": 2.82, "bonded": "Ta to 2 N and 4 Ta; Cl to 2 Ta; N to 2 Ta"}, "top": {"eV_against_the_top_on_the_structures_mesh": 0.0, "parting_Ta1–Cl6_Å": 2.98, "bonded": "Ta to 2 N and 4 Ta; Cl to 2 Ta; N to 2 Ta"}, "after": {"eV_against_the_top_on_the_structures_mesh": -0.4, "parting_Ta1–Cl6_Å": 4.03, "bonded": "Ta to 2 N and 4 Ta; Cl to 2 Ta; N to 2 Ta"}}, "at_the_top": {"bonds_to_the_slab_Å": {"Ta1–N(s)": [2.0, 2.11], "Ta1–Ta(s)": [2.91, 2.95, 3.06, 3.56], "Cl6–Ta(s)": [2.52, 2.98], "N7–Ta(s)": [2.25, 2.35]}, "own_bonds_Å": {"Ta1–C2": 2.17, "C2–H3": 1.1, "C2–H4": 1.11, "C2–H5": 1.1, "Ta1–Cl6": 2.98, "Ta1–N7": 1.97, "N7–H8": 1.02}, "bader_charge_e": -0.23, "bader_charges_e": {"Ta1": 1.99, "C2": -0.52, "H3": 0.02, "H4": -0.0, "H5": 0.0, "Cl6": -0.68, "N7": -1.43, "H8": 0.39}, "work_function_eV": {"clean": 4.28, "with_it": 4.05}, "d_band_centre_of_the_bonded_atoms_when_clean_eV": 0.92, "largest_move_of_a_slab_atom_Å": 0.18, "wavenumbers_cm-1": "15i 66 77 90 101 160 163 177 230 257 393 458 489 531 610 622 684 1145 1359 1373 2891 2957 3004 3421", "structure_Å": "Ta1 0.00 0.00 1.09; C2 0.02 0.67 3.15; H3 -0.44 1.65 3.33; H4 -0.53 -0.07 3.77; H5 1.06 0.71 3.52; Cl6 -2.69 1.27 1.33; N7 1.52 -1.25 0.90; H8 2.01 -1.83 1.58; Ta(s) -1.66 0.29 -1.29; Ta(s) 0.29 2.95 -0.88; Ta(s) 0.37 -2.39 -0.79; N(s) 0.37 0.90 -0.78; Ta(s) 2.49 0.23 -0.49; N(s) -1.23 -1.29 0.17; Ta(s) -2.90 2.97 -0.52"}}, "run_times": ["a search for a fragment's poses with the learned potential PET-MAD (104 atoms): 778 s on 16 vCPUs (Intel Xeon).", "a search for a step's saddles with the learned potential PET-MAD (104 atoms): 554 s on 16 vCPUs (Intel Xeon).", "rev-vdW-DF2 search for a saddle and its ends in our DFT code, with the learned potential PET-MAD choosing the steps, 2 runs (104 atoms): 1,848 to 1,898 s each on 16 vCPUs (Intel Xeon).", "rev-vdW-DF2 relaxation of a slab in our DFT code (96 atoms): 72 s on 16 vCPUs (AMD EPYC).", "rev-vdW-DF2 single point on a slab in our DFT code, with a search for lower electronic states, 3 runs (96 to 104 atoms): 51 to 1,028 s each on 16 vCPUs (AMD EPYC, Intel Xeon).", "r²SCAN+rVV10 single point on a slab in our DFT code, with a search for lower electronic states, 2 runs (96 to 104 atoms): 372 to 514 s each on 16 vCPUs (AMD EPYC, Intel Xeon).", "optB88-vdW single point on a slab in our DFT code, with a search for lower electronic states, 2 runs (96 to 104 atoms): 78 to 381 s each on 16 vCPUs (AMD EPYC, Intel Xeon).", "RPBE single point on a slab in our DFT code, with a search for lower electronic states, 2 runs (96 to 104 atoms): 115 to 153 s each on 16 vCPUs (Intel Xeon).", "searches for saddles and their ends with a learned potential, and not DFT (104 atoms): 51 s on one shared H100.", "rev-vdW-DF2 force constants of an adsorbate by finite differences in our DFT code, 2 runs (104 atoms): 794 to 870 s each on 16 vCPUs (Intel Xeon)."]}